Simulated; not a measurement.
{"formula": "KPSe2S", "space_group": "Immm", "property": "Bader charges", "method": {"name": "r²SCAN+rVV10, with Bader's analysis of the density", "program": "our DFT code", "known_error": "In our tests on over 100 crystals, our DFT code's and VASP's mean charges of an element differed by 0.01 e in the median, and by about 0.3 e at most, in perchlorates, where our DFT code's match a calculation with all the electrons."}, "notes": ["A Bader charge is not an oxidation state: in a salt it's usually smaller, and in an alloy it also counts how the atoms share the space.", "Our own script averages the atoms' charges, and gives any maximum of the density on a bond between two like atoms of a non-metal or metalloid to those atoms.", "The remaining notes are on the crystal's structure and ground state.", "The gap in r²SCAN+rVV10 is typically 20 to 30% too narrow, by our tests."], "structure": {"cell": {"a": 7.134, "b": 8.352, "c": 9.282}, "sites": [["K", "4g", 0, 0.2597, 0], ["P", "4i", 0, 0, 0.3413], ["Se", "8m", 0.2557, 0, 0.2232], ["S", "4h", 0, 0.1871, 0.5]], "relaxed_in": "r²SCAN+rVV10", "starting_structure": "a calculated one, made by putting other elements into a structure from the Materials Project or the Crystallography Open Database and relaxing it with the learned potential PET-OMat"}, "values": {"mean_charges_e": {"K": 0.84, "P": 0.84, "Se": -0.53, "S": -0.62}, "mean_basin_volumes_Å3": {"K": 22.5, "P": 13.7, "Se": 37.2, "S": 27.7}}, "ground_state": {"method": "r²SCAN+rVV10", "program": "our DFT code", "energy_above_hull_meV_per_atom": 22, "magnetic_order": "none"}, "run_times": {"this_property": ["Our DFT code, r²SCAN+rVV10 single point with Bader charges (10 atoms, 144 k-points): 30 s on 4 vCPUs (Intel Xeon)."]}}